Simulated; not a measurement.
{"film": "amorphous In–Ga–Zn oxide (In:Ga:Zn = 1:3:6)", "defect": "a proton", "series": "Protons in whole cells of amorphous In–Ga–Zn oxides, from film to film", "method": "Plane-wave PAW DFT in our DFT code, at the one k-point (¼, ¼, ¼) and at the film's own fixed lattice. r²SCAN found the structures, with the middle of a smooth cutoff at 330 eV in the searches and then at 540 eV. HSE06, DD-PBE0 and HISS are single points at those structures, at 510 eV. DD-PBE0 has 1/ε∞ = 0.288 of exact exchange, by the film's calculated ε∞, and HISS is a double range-separated hybrid. An even number of electrons was relaxed without spin, and then tested for a lower magnetic state in r²SCAN, but not in the hybrids. \"HSE06, relaxed\" has each structure converged again in HSE06. The search alone was at the k-point (½, ½, ½). A site is named by the metals about its O in the perfect film. The proton was relaxed from three starts on every O, and from more on the lower ones, with no anneal of the film. The hydride was relaxed in holes throughout the cell, and again about the lowest. A minimum or a hop wasn't kept if its atoms that move over 0.5 Å are 20 or more, and form a chain across the cell, and so join their own images. A glass can relax for good when it's disturbed. So at low or limiting minima the defect was undone and the film relaxed, and any gain of over 0.05 eV was added back there, and at each minimum that is nearer to that film than to the first. That test can miss a gain, so a low site may still owe some of its depth to one. It can also find a gain that a form hadn't taken, which puts that form too high. At −1, H was also searched throughout the cell as a hydroxyl beside two electrons that metals trap, mostly by drawing two metals together as the O between them made way. That search was at (¼, ¼, ¼), and passed over any form whose undoing left the glass itself lower. Each such form has its own correction for images. It had no hops, so how fast it arises is unknown. Hops between those minima were then tried in rounds, the likeliest to carry the flow first, by nudged elastic bands or from guessed saddles, and each saddle was converged and relaxed down both sides. It gets the lesser of their gains, and lies no lower than either. A converged elastic band also joins its own ends, at its top, and a low one that failed to was run longer, with twice the images. A band can step over a narrow saddle or a gain, or pass through a minimum or a hop that spans the cell, and so may join its ends too low. The search paired only minima whose O lie within 3.5 Å in the perfect film, and tried at most two hops between two O. But the film can shift two O together, so a last stage also allowed pairs whose O lie further apart, and any hop that was guessed to be low. It tried those that were likely to lower the way across, in up to six rounds. The long-range barrier is the top of the lowest way that was found from a site to its own periodic image, over the cell's lowest site, without the zero-point energy. The diffusivity D is that of one defect in equilibrium on the whole periodic network, as the mean of three axes. The search aims at the lowest way in any direction, so D is often that of one channel, which repeats from cell to cell. Rates are from harmonic transition-state theory with quantum modes and no thermal expansion, times Skodje and Truhlar's tunnelling factor for a parabolic barrier. A prefactor is one saddle's rate divided by exp(−barrier/kT), so it includes the zero-point energy, which the barrier leaves out. Every method's rate has r²SCAN's prefactor, in which any other mode within 15 cm⁻¹ of zero counts as 15. The modes are the whole cell's, at the search's settings. A site's share of the time includes its vibrations' free energy, and a rate from the lowest site counts only for that site's share. Only the sites and saddles that matter most were converged at 540 eV, and have their own hybrids and modes. The rest keep the search's energies, moved as those moved on average, though a hybrid can reorder them by a few tenths of an eV. A linear fit of ours, of the hybrids' energies to interatomic distances, then picked any further minima of charge +1 that a hybrid might put under the lowest, and up to three of those were converged too. One was passed over if it lay in another relaxed film, or if its own or a neighbour's undoing showed a gain in r²SCAN, or by that fit one of over half its depth in a hybrid. No value is the fit's. It also picked saddles to converge, where their assumed heights made a hybrid's way across seem too low or too high. A step's free energy is never taken as lower than that of either end. Where unconverged minima more than halved D in that way, the weightiest were converged too. A missed hop would make D too low, and a missed deeper site too high. A real film also has rarer and deeper sites than one cell, and other defects that trap, so fewer defects should move more slowly there. A formation energy has the Fermi level at the same method's conduction edge, with the atoms at rest, counts O from ½O₂ and H from ½H₂, and has Kumagai and Oba's correction for a charge's images, as the mean over the cell's converged structures at that charge. The level is the Fermi level at which the lowest forms that were found at the two charges tie, wherever they lie in the cell. It's counted from that edge, so one in the gap is negative. D at the edge is for the Fermi level at the conduction edge, if the proton freely becomes the cell's lowest hydride or, where that was searched, its lowest hydroxyl beside two trapped electrons, which are assumed not to move. It counts H's own three modes in each. A hydride can in fact hop, which may raise it by several decades where the (+1/−1) level is in the gap, while a lower form at −1 would lower it. In, Ga and Zn count as bonded to O within 2.65, 2.35 and 2.5 Å, and to H within 2.45, 2.2 and 2.25. A bond to O is broken or made if it passes that by 0.15 Å on both sides.", "film's_making": "The film is modelled by 8 cubic, periodic and stoichiometric cells of 154 atoms, with no surface and no hydrogen of their own. A learned potential cooled each from a melt, at 10 K/ps from 1,900 to 700 K, at no pressure. r²SCAN relaxed the cells to zero pressure, though a cube keeps a shear stress of about 1 GPa, and aged them: it put a vacancy (neutral, and +2) or a proton at each O, or a hydride beside each metal atom, relaxed, undid that and relaxed again, and kept any form that was over 0.04 eV lower with no O–O or metal–metal bond. A wider search can still find lower ones. A sputtered or ALD film isn't made so, and its structure may differ.", "known_errors": "In six cells of different compositions, r²SCAN's search went on with more starts at every O and about 70% more hops, but within its limits on which minima it pairs. That moved the barrier by at most 0.04 eV (3%), and D at 300 °C by at most 0.4 of a decade. An anneal by a learned potential, of 32 ps at up to 900 K, then led to a deeper site in two, by 0.12 and 0.18 eV (9 and 15% of the barrier, and about a decade in D), or in all six, by up to 0.5, if changes that span the cell count. In 14 cells the lowest site and the two weightiest saddles were converged again in a cell eight times as large, in r²SCAN at the lower cutoff and with no new search. The heights of 27 saddles moved by 0.12 eV (root mean square; 9% of the mean barrier), and by up to 0.3, while 1 didn't converge. None of those cells was of lowered density. Some of a site's depth in a hybrid may be a gain of the film's that r²SCAN lacks. The remaining tests were of single hops in such films. At the full cutoff and with opposite finite differences, 12 hops' r²SCAN prefactors moved by 0.08 of a decade (root mean square; 20%), but the harmonic approximation itself wasn't tested. At the same structures, 31 r²SCAN barriers differed in VASP by 0.05 eV (root mean square; 6%). Against the RPA at the same structures, 36 barriers of defects with H were on average 12% lower in r²SCAN, and 7 to 8% in HSE06 and DD-PBE0, while HISS's scattered by 12%. For 24 of bare vacancies, the root mean square difference was 5% in HSE06 and DD-PBE0, 10% in r²SCAN and 14% in HISS.", "lab_check": "For H⁺ in crystalline In₂O₃, HSE06's diffusivity at 450 °C was 6 times the measured one, within our bar of 30 times, but its activation energy was 44% (0.21 eV) too high, which misses our bar of 25%. In amorphous InGaZnO₄, HSE06's diffusivity (a geometric mean of eight cells) was off from four measured ones by a factor of 12 (from the logarithms' root mean square), within the bar of 30, being about 12 times too low at 100 °C and 19 times too high at 400. Its activation energy was 54% (0.44 eV) over the slope through those four, which misses the bar of 25%, and the other methods' were 46 to 68% over. The search was widened after the first comparison, in which HSE06 had a factor of 14 and 61%. The four are from one study, by way of a later paper's figure, of films rich in H whose ratio we took to be 1:1:1, and don't lie on one line: deuterium's slope up to 200 °C is 0.89 eV, and H's from 300 °C is 1.29. In crystalline ZnO, where we set no bar as measured slopes disagree, HSE06's diffusivity at 300 °C was about 85 times two measured ones, which traps may lower. Models of films' anneals and transistors' drift that were built on like calculations have missed their tests against measurements.", "cell": {"name": "cell 1", "atoms": "In7 Ga21 Zn42 O84", "side_Å": 12.53, "film's_density_g/cm³": 5.44, "defects_per_cm³": "5e+20"}, "search": "384 relaxations and 376 tried hops (16 of them in the last stage) gave 331 minima and 326 saddles that were kept. Of those, 7 sites and 15 tops were converged at 540 eV and kept, which in r²SCAN at 300 °C have 98% of the defect's time and 75% of the resistance. The main ones are given.", "lowest_sites": [{"site": "O 145 (Zn3)", "hydrogen": [{"nearest_O_Å": 0.97, "next_O_Å": 2.37, "between_those_O_Å": 3.33, "nearest_O's_metals": "Zn at 1.99 Å (5 O), Zn at 2.05 Å (4 O), Zn at 2.06 Å (4 O)", "Bader_charge_e": 0.57}], "film's_change": {"furthest_move": "Zn by 0.22 Å"}, "over_the_lowest_eV": {"r²SCAN": 0.0, "HSE06": 0.0, "DD-PBE0": 0.0, "HISS": 0.0, "HSE06, relaxed": 0.0}, "share_of_the_defect's_time_in_r²SCAN": {"100 °C": "93%", "400 °C": "65%"}}, {"site": "O 123 (Zn3)", "hydrogen": [{"nearest_O_Å": 0.968, "next_O_Å": 2.52, "between_those_O_Å": 3.25, "nearest_O's_metals": "Zn at 2.00 Å (5 O), Zn at 2.03 Å (5 O), Zn at 2.08 Å (4 O)", "Bader_charge_e": 0.59}], "film's_change": {"furthest_move": "Zn by 0.98 Å", "move_over_0.5_Å": "2 Zn and 2 O", "bonds_broken": "2 Zn–O", "bonds_made": "3 Zn–O"}, "over_the_lowest_eV": {"r²SCAN": 0.08, "HSE06": 0.05, "DD-PBE0": 0.03, "HISS": 0.01, "HSE06, relaxed": 0.05}, "share_of_the_defect's_time_in_r²SCAN": {"100 °C": "2%", "400 °C": "5%"}}], "lowest_way_across_in_r²SCAN": {"steps": 18, "sites": "O 96 (GaZn3), O 89 (InGaZn2), O 130 (InZn3), O 123 (Zn3), O 145 (Zn3), O 148 (GaZn2), O 126 (GaZn3), O 146 (Zn3), O 139 (InGaZn), O 87 (InGaZn), O 96 (GaZn3)"}, "limiting_steps": [{"step": "the proton moves to another O", "top": "a saddle", "sites": ["InGaZn", "GaZn3"], "H_moves_Å": 2.77, "film's_change": {"furthest_move": "O by 0.58 Å", "move_over_0.5_Å": "1 O", "bonds_broken": "1 In–O"}, "hydrogen": [{"nearest_O_Å": 1.177, "next_O_Å": 1.3, "between_those_O_Å": 2.37, "nearest_O's_metals": "Ga at 1.96 Å (5 O), Zn at 1.99 Å (4 O), Zn at 2.05 Å (4 O)", "Bader_charge_e": 0.59}], "atoms_within_3.5_Å_of_the_moving_H_xyz": "H 0.00 0.00 0.00; O -1.01 0.58 0.18; O 0.90 -0.80 0.49; Ga -0.62 -0.49 1.77; Zn -0.44 2.40 -0.39; In 0.04 -2.69 -0.18; Zn 2.39 0.03 1.57; O -1.13 -2.23 1.54; Ga 0.73 -0.52 -2.80; Zn -2.94 -0.09 0.05; O 1.46 2.40 -1.20; O 0.34 0.40 3.07; O 0.49 -2.19 -2.17; O -0.42 0.89 -3.04; Ga 2.97 1.28 -1.18; O 2.43 0.11 -2.48", "imaginary_wavenumber_cm⁻¹": 1039, "over_the_lowest_site_eV": {"r²SCAN": 1.18, "HSE06": 1.23, "DD-PBE0": 1.27, "HISS": 1.38, "HSE06, relaxed": 1.23}, "prefactor_from_r²SCAN's_lowest_site_THz": {"100 °C": 220.0, "200 °C": 82.0, "300 °C": 45.0, "400 °C": 30.0}, "share_of_the_network's_resistance_in_r²SCAN": {"100 °C": "44%", "400 °C": "35%"}, "sets_the_barrier_in": ["r²SCAN", "HSE06", "DD-PBE0", "HISS", "HSE06, relaxed"]}, {"step": "the proton turns on its O", "top": "a saddle", "sites": ["InGaZn2"], "H_moves_Å": 1.25, "film's_change": {"furthest_move": "Zn by 1.16 Å", "move_over_0.5_Å": "2 Zn", "bonds_broken": "2 Zn–O", "bonds_made": "2 Zn–O"}, "hydrogen": [{"nearest_O_Å": 0.969, "next_O_Å": 2.1, "between_those_O_Å": 2.99, "nearest_O's_metals": "Ga at 1.87 Å (4 O), Zn at 2.00 Å (5 O)", "Bader_charge_e": 0.58}], "atoms_within_3.5_Å_of_the_moving_H_xyz": "H 0.00 0.00 0.00; O -0.47 -0.77 -0.35; O 1.42 0.89 1.26; Ga 0.81 -2.13 -0.33; Zn -0.59 0.90 2.18; Zn 1.35 2.01 -0.33; Zn -2.45 -0.49 -0.41; O -2.07 1.34 0.89; O 2.45 -1.40 -0.05; O 0.70 0.98 -2.58; O -0.32 2.91 -0.84; In -0.41 -0.71 -3.06; O -1.27 -0.73 2.82; Ga 2.97 -0.19 1.22; O 1.07 -2.08 -2.23", "imaginary_wavenumber_cm⁻¹": 83, "over_the_lowest_site_eV": {"r²SCAN": 1.16, "HSE06": 1.23, "DD-PBE0": 1.25, "HISS": 1.26, "HSE06, relaxed": 1.23}, "prefactor_from_r²SCAN's_lowest_site_THz": {"100 °C": 140.0, "200 °C": 140.0, "300 °C": 140.0, "400 °C": 140.0}, "share_of_the_network's_resistance_in_r²SCAN": {"100 °C": "34%", "400 °C": "8%"}}, {"step": "the proton moves to another O", "top": "a saddle", "sites": ["Zn3", "Zn3"], "H_moves_Å": 1.78, "film's_change": {"furthest_move": "O by 0.71 Å", "move_over_0.5_Å": "2 O"}, "hydrogen": [{"nearest_O_Å": 1.194, "next_O_Å": 1.29, "between_those_O_Å": 2.41, "nearest_O's_metals": "Zn at 1.90 Å (4 O), Zn at 1.95 Å (4 O), Zn at 2.09 Å (4 O)", "Bader_charge_e": 0.59}], "atoms_within_3.5_Å_of_the_moving_H_xyz": "H 0.00 0.00 0.00; O -0.45 -0.21 1.09; O -0.11 0.19 -1.27; Zn -1.79 0.58 -0.30; Zn 0.59 -1.81 1.06; O 2.05 1.05 0.40; Zn 1.20 1.53 -1.53; Zn -0.41 -1.51 -2.19; O 0.44 -2.62 -0.80; Zn -0.32 0.85 2.72; O -2.74 -1.00 -0.76; O -2.03 2.43 -0.23; Ga 1.72 2.70 1.03; O 2.48 -1.70 1.59; O 0.17 2.75 2.13", "imaginary_wavenumber_cm⁻¹": 1032, "over_the_lowest_site_eV": {"r²SCAN": 1.03, "HSE06": 1.02, "DD-PBE0": 1.02, "HISS": 1.02, "HSE06, relaxed": 1.02}, "prefactor_from_r²SCAN's_lowest_site_THz": {"100 °C": 140.0, "200 °C": 58.0, "300 °C": 33.0, "400 °C": 23.0}, "share_of_the_network's_resistance_in_r²SCAN": {"100 °C": "1%", "400 °C": "8%"}}], "long-range_barrier_eV": {"r²SCAN": 1.18, "HSE06": 1.23, "DD-PBE0": 1.27, "HISS": 1.38, "HSE06, relaxed": 1.23}, "its_range_across_methods": {"eV": 0.2, "percent_of_their_mean": 16}, "that_barrier_plus_the_lowest_site's_formation_energy_eV": {"r²SCAN": 0.11, "HSE06": 0.35, "DD-PBE0": 0.81, "HISS": 0.77, "HSE06, relaxed": 0.39}, "level_(+1/−1)_between_the_lowest_forms,_with_H⁻_alone_at_−1,_from_the_conduction_edge_eV": {"r²SCAN": 0.54, "HSE06": 0.35, "DD-PBE0": -0.09, "HISS": 0.03, "HSE06, relaxed": 0.32}, "that_level_with_the_lower_of_H⁻_and_a_hydroxyl_beside_two_trapped_electrons_eV": {"r²SCAN": 0.41, "HSE06": 0.2, "DD-PBE0": -0.22, "HISS": -0.02, "HSE06, relaxed": 0.17}, "methods_agree_on_that_one's_sign": false, "diffusivity": {"100 °C": {"log10_of_D_in_cm²/s": {"r²SCAN": -15.8, "HSE06": -16.6, "DD-PBE0": -17.0, "HISS": -17.9, "HSE06, relaxed": -16.5}, "range_in_decades": 2.0, "log10_of_D_at_the_edge": {"r²SCAN": -15.8, "HSE06": -16.6, "DD-PBE0": -22.9, "HISS": -19.3, "HSE06, relaxed": -16.5}, "proton's_over_deuteron's_in_r²SCAN": 2.9}, "200 °C": {"log10_of_D_in_cm²/s": {"r²SCAN": -12.8, "HSE06": -13.4, "DD-PBE0": -13.7, "HISS": -14.4, "HSE06, relaxed": -13.3}, "range_in_decades": 1.5, "log10_of_D_at_the_edge": {"r²SCAN": -12.8, "HSE06": -13.4, "DD-PBE0": -18.4, "HISS": -15.4, "HSE06, relaxed": -13.3}, "proton's_over_deuteron's_in_r²SCAN": 2.4}, "300 °C": {"log10_of_D_in_cm²/s": {"r²SCAN": -10.9, "HSE06": -11.4, "DD-PBE0": -11.6, "HISS": -12.1, "HSE06, relaxed": -11.3}, "range_in_decades": 1.2, "log10_of_D_at_the_edge": {"r²SCAN": -10.9, "HSE06": -11.4, "HSE06, relaxed": -11.3}, "proton's_over_deuteron's_in_r²SCAN": 2.1}, "400 °C": {"log10_of_D_in_cm²/s": {"r²SCAN": -9.5, "HSE06": -9.9, "DD-PBE0": -10.1, "HISS": -10.5, "HSE06, relaxed": -9.8}, "range_in_decades": 1.0, "log10_of_D_at_the_edge": {"r²SCAN": -9.5, "HSE06": -9.9, "DD-PBE0": -13.2, "HISS": -11.2, "HSE06, relaxed": -9.8}, "proton's_over_deuteron's_in_r²SCAN": 1.8}}, "Arrhenius_fit_of_D": {"activation_energy_eV": {"r²SCAN": 1.05, "HSE06": 1.11, "DD-PBE0": 1.14, "HISS": 1.22, "HSE06, relaxed": 1.11}, "log10_of_D0_in_cm²/s": {"r²SCAN": -1.6, "HSE06": -1.6, "DD-PBE0": -1.6, "HISS": -1.3, "HSE06, relaxed": -1.6}}, "notes": ["The defect was undone at 55 minima of charge +1, and the film gained under 0.05 eV at each."], "run_times": ["rough r²SCAN relaxations of a search, in our DFT code, 16 runs (154 atoms): 27 to 125 s each on 8 vCPUs (AMD EPYC, Intel Xeon).", "rough r²SCAN searches for saddles, from guesses or nudged elastic bands, with their descents, in our DFT code, 120 runs (155 atoms): 19 to 210 s each on one H200.", "rough r²SCAN relaxations of a search, in our DFT code, 45 runs (154 atoms): 7 to 23 s each on one H200.", "rough r²SCAN nudged elastic bands with twice the images, and their saddles and descents, in our DFT code (155 atoms): 47 s on one H200.", "rough r²SCAN searches for saddles, from guesses or nudged elastic bands, with their descents, in our DFT code, 16 runs (155 atoms): 52 to 545 s each on 8 vCPUs (AMD EPYC, Intel Xeon).", "r²SCAN relaxation and single point, in our DFT code, 7 runs (155 atoms): 13 to 23 s each on one H200.", "single points in HSE06, DD-PBE0, HISS, with the search for lower states, in our DFT code, 17 runs (155 atoms): 35 to 60 s each on one H200.", "HSE06 relaxation and single point, in our DFT code, 7 runs (155 atoms): 19 to 32 s each on one H200.", "the whole cell's rough r²SCAN force constants, by finite differences, in our DFT code, 17 runs (155 atoms): 101 to 166 s each on one H200.", "r²SCAN saddle search and single point, in our DFT code, 10 runs (155 atoms): 13 to 21 s each on one H200.", "HSE06 saddle search and single point, in our DFT code, 10 runs (155 atoms): 25 to 38 s each on one H200.", "the molecule H₂ in each method, in our DFT code (2 atoms): 46 s on one H200.", "r²SCAN saddle search and single point, in our DFT code, 5 runs (155 atoms): 173 to 399 s each on 8 vCPUs (AMD EPYC, Intel Xeon).", "single points in HSE06, DD-PBE0, HISS, with the search for lower states, in our DFT code, 5 runs (155 atoms): 41 to 84 s each on one H100.", "HSE06 saddle search and single point, in our DFT code, 5 runs (155 atoms): 29 to 49 s each on one H100.", "the whole cell's rough r²SCAN force constants, by finite differences, in our DFT code, 5 runs (155 atoms): 113 to 133 s each on one H100."]}